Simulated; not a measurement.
{"material": "amorphous Si oxynitride with 77% N", "nominal_atomic_percent": {"N": 45.49, "O": 13.59, "Si": 40.92}, "how_its_cells_were_made": "The learned potential PET-MAD-S 1.6 cooled 6 melts of about 99 atoms (starting temperature 4000 to 4200 K) at 87 to 93 K/ps, with its pressure corrected to DFT's, to 45% of their starting temperature, and then to 300 K in a few ps. VASP, in r²SCAN+rVV10 without spin, then relaxed each glass's atoms and volume at 0 K. Springs kept the hot anions from pairing. So fast a quench leaves more disorder than a real glass has, and the composition may really crystallise or unmix.", "cell": "Number 6 of 6. One cell's values scatter about the glass's.", "atoms_in_the_cell": {"N": 44, "O": 14, "Si": 40}, "structure": {"method": "A learned potential's quench, last relaxed in r²SCAN+rVV10 by our DFT code.", "cubic_cell_side_angstrom": 10.285, "positions_angstrom": {"N": [[0.7, 1.35, 8.15], [2.65, 1.73, 1.54], [4.53, 1.92, 7.47], [8.48, 5.21, 7.05], [9.43, 5.47, 2.04], [5.87, 4.91, 1.33], [6.85, 1.31, 9.14], [8.99, 9.8, 9.33], [7.33, 1.21, 4.17], [4.21, 0.12, 9.66], [2.98, 9.14, 1.42], [0.7, 5.61, 5.51], [1.53, 3.96, 9.76], [2.11, 7.99, 5.76], [0.62, 0.17, 0.41], [5.07, 7.27, 5.2], [8.29, 0.12, 6.76], [4.91, 5.0, 3.75], [5.11, 0.58, 1.99], [1.21, 3.46, 7.09], [9.64, 8.36, 1.65], [1.54, 6.65, 0.65], [0.07, 2.81, 2.41], [4.63, 2.79, 10.28], [1.81, 6.21, 8.04], [0.94, 0.14, 3.08], [7.71, 4.11, 3.23], [7.25, 8.09, 5.72], [6.97, 4.15, 8.85], [5.23, 6.79, 7.78], [9.66, 5.98, 9.5], [1.55, 9.08, 8.38], [9.27, 3.24, 8.9], [6.44, 8.87, 8.21], [0.8, 7.45, 3.31], [6.33, 9.33, 3.46], [9.08, 9.32, 4.28], [10.0, 1.71, 5.29], [4.08, 5.06, 9.36], [9.77, 7.77, 6.71], [2.93, 4.25, 1.71], [3.72, 7.81, 9.4], [6.9, 6.88, 2.85], [3.46, 5.25, 6.45]], "O": [[4.62, 0.74, 4.9], [3.93, 9.6, 7.11], [8.03, 3.0, 0.88], [7.59, 2.69, 6.46], [6.3, 6.5, 10.04], [5.23, 2.71, 2.81], [2.31, 1.08, 5.98], [8.66, 6.29, 4.62], [4.12, 6.74, 1.69], [5.67, 8.44, 0.72], [1.93, 2.63, 3.91], [8.36, 0.23, 1.81], [5.99, 4.71, 6.03], [2.64, 5.91, 3.83]], "Si": [[6.37, 7.85, 4.24], [1.21, 7.9, 7.13], [1.83, 3.05, 2.32], [3.29, 9.34, 8.59], [8.76, 4.9, 8.7], [4.36, 2.03, 1.57], [4.58, 9.71, 0.94], [1.0, 5.72, 9.56], [7.14, 4.15, 6.92], [1.01, 1.85, 6.51], [2.93, 7.61, 0.69], [5.56, 7.77, 9.2], [8.96, 3.74, 2.04], [0.52, 1.71, 3.78], [8.7, 8.91, 5.95], [7.81, 2.67, 9.57], [9.35, 9.74, 0.74], [8.26, 1.46, 5.63], [1.85, 0.2, 1.59], [7.6, 10.17, 8.36], [5.04, 1.53, 8.98], [1.61, 6.87, 4.66], [1.79, 4.97, 6.63], [0.41, 10.22, 9.01], [8.19, 5.77, 3.2], [5.68, 4.73, 9.92], [9.45, 6.18, 6.02], [3.64, 5.42, 2.73], [6.05, 4.11, 2.84], [5.9, 7.89, 6.71], [5.93, 6.7, 1.43], [0.05, 8.95, 3.22], [0.64, 2.98, 8.65], [3.68, 6.07, 8.0], [5.67, 0.62, 3.7], [7.88, 10.09, 3.33], [3.89, 0.85, 6.38], [0.18, 6.85, 1.78], [4.76, 5.58, 5.36], [3.19, 3.91, 10.25]]}}, "density": {"method": "The volume that VASP's r²SCAN+rVV10 gave after the learned potential's quench.", "known_error": "It was 4% from the measured density (root mean square) in 45 oxide glasses and dense films.", "g_per_cm3": 3.0}, "thermal_conductivity": {"method": "Calculated by the harmonic theory of Allen and Feldman, in r²SCAN+rVV10 without spin, by our plane-wave PAW DFT code. That relaxed the cell's atoms again at its volume, to 0.003 eV/Å, and found its force constants by perturbation theory, at 500 eV and Γ. They were interpolated to 4×4×4 wavevectors, with the long-ranged forces of the Born charges. A mode's diffusivity sums its couplings to the others by the heat flux, and we gave that sum's delta function a Gaussian's standard deviation of 1.9 meV, which is four spacings of the lower half of the modes. The modes have Bose–Einstein statistics, and the structure is frozen at every temperature. Anharmonicity, the long free paths of sound waves, any electrons' heat and a film's interfaces are left out.", "known_error": "It usually reads low, and it failed its check on films. For about 55 bulk oxide glasses at room temperature, it gave a median 0.8 of the measured value, and 0.65 to 1.1 for eight in ten. About a quarter of those were measured as diffusivities, which we multiplied by our own heat capacities. For 19 oxide and nitride films the median was 0.8 too, but that range was 0.5 to 1.6, and it predicted the changes between one laboratory's films no better than assuming none. In–Zn and In–Ga–Zn oxides read 0.45 to 0.75, and no oxide of Hf or Zr could be checked. Other temperatures are nearly unchecked, and the cold values can be much lower still, as Si₃N₄'s was at 100 K.", "cautions": ["Some of these results are doubtful; see the notes after them."], "at_300_k_w_per_m_k": 1.37, "along_x_y_and_z_at_300_k_w_per_m_k": [1.34, 1.26, 1.5], "by_temperature_w_per_m_k": {"100 K": 0.478, "150 K": 0.789, "200 K": 1.04, "250 K": 1.22, "300 K": 1.37, "400 K": 1.56, "500 K": 1.68, "600 K": 1.75}, "notes_on_the_results": {"cautions": ["In this cell, halving or doubling the Gaussian changes the value at 100 K by 16%."]}}, "dielectric_response": {"method": "Perturbation theory in r²SCAN+rVV10 by our DFT code, on a shifted 2×2×2 mesh, with the ions' part from the harmonic modes at Γ. One soft mode can dominate that part in a cell.", "known_error": "These weren't themselves checked against measurements. In 356 oxide cells both constants were a median 2% above those of a method in VASP, whose static constant erred by about 25% against measured oxides. That one was 1.6 to 1.8 times too high for five of nine films with much La or Zr, and only 0.4 to 0.6 of the four highest measured constants, those of Nb₂O₅, SrTa₂O₆, LaLuO₃ and a bismuth borate.", "electronic_dielectric_constant": 3.73, "static_dielectric_constant": 8.54, "mean_born_charges_e": {"N": -2.36, "O": -2.05, "Si": 3.31}}, "run_times": ["r²SCAN+rVV10 relaxation, perturbation theory with a field and Allen–Feldman sums in our DFT code (98 atoms): 327 s on 16 vCPUs (AMD EPYC)."]}